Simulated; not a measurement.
{"formula": "VRh2Pt6", "space_group": "C2/m", "property": "magnetic moments under pressure", "method": {"name": "r²SCAN, from cells of slightly less and more volume with the shape and atoms relaxed, at 0 K", "program": "dft", "known_error": "In our tests of r²SCAN on three strongly magnetic metals, the net moment's fall with pressure was within 12% of the measured one in two of them, but three times too small in YFe₂, and in 29 crystals whose d ln m/d ln V was 1 or more, another meta-GGA found no magnetic order in half, and typically differed by a factor of two in the rest."}, "notes": ["The values leave out spin–orbit coupling."], "caution": "The crystal's structure or ground state is in some doubt; see the notes after the results.", "structure": {"cell": {"a": 8.742, "b": 3.856, "c": 8.274, "beta": 108.66}, "sites": [["V", "2a", 0, 0, 0], ["Rh", "4i", 0.3435, 0, 0.787], ["Pt", "4i", 0.0049, 0, 0.6784], ["Pt", "4i", 0.3313, 0, 0.1059], ["Pt", "4i", 0.334, 0, 0.4476]], "relaxed_in": "r²SCAN", "starting_structure": "a calculated one from the Alexandria database"}, "values": {"log_moment_slope_with_log_volume": 10.8, "hydrostatic_bulk_modulus_GPa": 251}, "ground_state": {"method": "r²SCAN", "program": "dft", "energy_above_hull_meV_per_atom": 41, "magnetic_order": "ferrimagnetic"}, "notes_on_the_results": {"notes": ["With 2% less and more volume (steps of 0.02 in ln V), and the shape and atoms relaxed, in the same magnetic order, the pressure changes by +5.28 and −4.75 GPa, which is a bulk modulus of 251 GPa. Each 1% of volume changes a by 0.34%, b by 0.31% and c by 0.36%, and the angles too.", "The integral of the spin density's size, which is 0.36 μB per atom, changes by −24.29% when squeezed and by +18.85% when stretched, so d ln m/d ln V is 10.78. The net moment changes by −0.229 and +0.174 μB per formula unit.", "The remaining notes are on the crystal's structure and ground state.", "DFT often gives a metal weak moments that the real one lacks, so this one's may not be real."]}, "run_times": {"this_property": ["r²SCAN relaxation in a fixed cell, 11 runs (9 atoms, 675 k-points, spin-polarised): from 34 s (2 steps) to 2.0 min (4 steps) on 16 vCPUs (Intel Xeon), summing to 14 min."]}}